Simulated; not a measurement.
{"formula": "PdPtGe", "space_group": "P-62m", "property": "relaxed structure and formation energy", "method": {"name": "r²SCAN", "program": "our DFT code", "known_error": "On alloys and other crystals with few anions or none in our tests, it missed measured formation enthalpies by 0.05 eV per atom and volumes by 1.5% on average. Its competing phases and elements may have used any of our builds. Put on one zero, their energies agreed within 0.13 meV per atom in nine of ten, but about one magnetic run in fifty ended in another state."}, "notes": ["A learned potential took the relaxation's first steps, and DFT finished it. No distortion of lower symmetry was looked for, except any that an order of spins or orbitals brings, so the crystal may be unstable against one.", "The values with spin–orbit coupling rest on a further run, with no atom moved. All the others leave it out. In our tests on six compounds, our DFT code and VASP differed by 0.01 eV per atom on average in the coupling's effect on the formation energy.", "The hull is built from a list of measured and predicted phases of these elements, in the same method. Most of those were relaxed by a learned potential and then loosely by DFT, which in a few left the potential's cell as it was.", "In our tests the cohesive energies of 22 transition metals missed by 0.4 eV per atom on average, and a compound carries its elements' errors in proportion.", "The states at the Fermi level are averaged over about 0.1 eV.", "A label such as Ge1 counts that element's sites, in the structure's order.", "The formation energy is relative to fcc Pd (ferromagnetic in r²SCAN, unlike the real metal; the moments lower that metal by about 10 meV per Pd atom), fcc Pt and diamond Ge."], "caution": "Some of these results are doubtful; see the notes after them.", "values": {"formation_energy_eV_per_atom": -0.497, "energy_above_hull_meV_per_atom": 0, "cohesive_energy_eV_per_atom": 5.05, "band_gap_eV": 0.0, "states_at_fermi_level_per_eV_per_atom": 0.19, "unenhanced_sommerfeld_coefficient_mJ_per_K2_per_mol_of_atoms": 0.45, "density_g_per_cm3": 13.5, "volume_Å3_per_atom": 15.33, "magnetic_order": "none", "formation_energy_with_spin_orbit_eV_per_atom": -0.472, "band_gap_with_spin_orbit_eV": 0.0, "states_at_fermi_level_with_spin_orbit_per_eV_per_atom": 0.19, "dimensions_of_bonding": 3, "is_polar": false, "nearest_neighbours_Å": {"Pt–Ge": 2.44, "Pd–Ge": 2.61}, "neighbours": {"Pd": "5 Ge (1 at 2.61 and 4 at 2.73 Å) and 6 Pt (2 at 2.88 and 4 at 2.95 Å)", "Pt": "4 Ge (2 at 2.44 and 2 at 2.54 Å), 6 Pd (2 at 2.88 and 4 at 2.95 Å) and 2 Pt at 3.04 Å [distorted cuboctahedron]", "Ge1": "6 Pt at 2.54 Å and 3 Pd at 2.61 Å", "Ge2": "3 Pt at 2.44 Å and 6 Pd at 2.73 Å"}, "shortest_distances_of_other_pairs_Å": {"Pd–Pd": 3.5, "Ge–Ge": 3.67}, "lowest_mixture_of_other_formulas": [{"formula": "Pd2Ge", "space_group": "P-62m", "share_of_atoms": 0.5, "formation_energy_eV_per_atom": -0.522, "structure_is_from": "the Materials Project"}, {"formula": "Pt2Ge", "space_group": "I4/mmm", "share_of_atoms": 0.5, "formation_energy_eV_per_atom": -0.428, "structure_is_by_analogy": true}], "energy_above_that_mixture_meV_per_atom": -23}, "structure": {"cell": {"a": 6.587, "c": 3.673}, "sites": [["Pd", "3f", 0.3957, 0, 0], ["Pt", "3g", 0.7332, 0, 0.5], ["Ge", "1a", 0, 0, 0], ["Ge", "2d", "1/3", "2/3", 0.5]], "relaxed_in": "r²SCAN", "before_relaxation": {"source": "a calculated one from the Alexandria database", "space_group": "P-62m", "cell": {"a": 6.618, "c": 3.738}, "sites": [["Pd", "3f", 0.3977, 0, 0], ["Pt", "3g", 0.7348, 0, 0.5], ["Ge", "1a", 0, 0, 0], ["Ge", "2d", "1/3", "2/3", 0.5]]}}, "notes_on_the_results": {"notes": ["Learned potentials relaxed some other structures of this formula and put them higher, and DFT didn't calculate them, so one may still be lower. The nearest is in space group P4/nmm, and is estimated to lie about 40 meV per atom higher.", "The relaxed crystal is itself among the listed phases, one from Alexandria.", "No lower state came from starting with parallel spins.", "Its electrons could fill whole bands, but these overlap the next by at least 1.62 eV."]}, "run_times": {"relaxation_and_ground_state": ["The learned potential PET-MAD, first guess at the structure, which DFT may not use (9 atoms): 16 s on 4 vCPUs (AMD EPYC).", "Our DFT code, r²SCAN single point, 5 runs (9 atoms): from 11 s (270 k-points, light settings) to 23 s (896 k-points) on 4 vCPUs (AMD EPYC), summing to 86 s.", "Our DFT code, r²SCAN relaxation (9 atoms, 360 k-points, 5 steps): 24 s on 4 vCPUs (AMD EPYC).", "Our DFT code, r²SCAN single point with band energies (9 atoms, 396 k-points, bands at 148 k-points): 38 s on 4 vCPUs (AMD EPYC).", "Our DFT code, r²SCAN single point with density of states (9 atoms, 200 k-points, 1,600-point k-mesh for the density of states): 23 s on 4 vCPUs (AMD EPYC).", "Our DFT code, r²SCAN+SOC single point with density of states (9 atoms, 200 k-points, 1,600-point k-mesh for the density of states): 23 s on 16 vCPUs (AMD EPYC).", "Together these used 19 vCPU-minutes."]}}